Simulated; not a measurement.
{"formula": "PtP2S6", "space_group": "C2", "property": "self-trapping of a carrier as a small polaron", "of": {"carrier": "hole"}, "method": {"name": "r²SCAN+rVV10 supercell at one k-point, searched from several distortions in PBEsol, with the carrier's self-interaction avoided by taking its energy from an orbital of the distorted, neutral cell and its forces from a run with a twentieth of it", "program": "VASP 6.6.1, with our DFT code for the permittivities", "known_error": "In 34 cases in oxides and halides, of which only three were free holes, it agreed with measurement on whether a carrier traps itself."}, "notes": ["Only a few of the crystal's bonds and sites were distorted, so a trap elsewhere isn't ruled out.", "The values leave out spin–orbit coupling.", "The remaining notes are on the crystal's structure and ground state.", "The gap in r²SCAN+rVV10 is typically 20 to 30% too narrow, by our tests."], "values": {"trapping_energy_eV": 0.0}, "structure": {"cell": {"a": 5.784, "b": 10.016, "c": 6.705, "beta": 106.22}, "sites": [["Pt", "2a", 0, 0, 0], ["P", "4c", 0.0548, 0.6667, 0.1679], ["S", "4c", 0.2378, 0.8411, 0.2447], ["S", "4c", 0.2372, 0.1596, 0.2427], ["S", "4c", 0.2398, -0.0002, 0.7568]], "relaxed_in": "r²SCAN+rVV10", "starting_structure": "a calculated one from the Alexandria database"}, "ground_state": {"method": "r²SCAN+rVV10", "program": "our DFT code", "energy_above_hull_meV_per_atom": 8, "magnetic_order": "none"}, "notes_on_the_results": {"notes": ["The supercell has 54 atoms, and its images lie 10.0 Å apart. In that cell, at one mean-value k-point, away from Γ, VASP relaxed six starting distortions with PBEsol, in which none bound the hole, and then the likeliest of them with r²SCAN+rVV10. In r²SCAN+rVV10, at that k-point, the undistorted cell's highest filled orbital is 76% on S and 19% on Pt, counting only what lies within spheres about the atoms.", "No self-trapped hole was found. From the likeliest starting structure it spread too far to count as localised in both functionals, even when the forces that it exerts on the atoms were artificially increased. So the trapping energy is given as 0. A large polaron, wider than the cell, isn't ruled out.", "A starting distortion around a single atom was calculated for S, and for no other element. A lower state may have been missed, since the starting structures covered not the site of Pt."]}, "run_times": {"this_property": ["Our DFT code, r²SCAN single point, 2 runs (9 atoms): 7 s (48 k-points) and 19 s (192 k-points) on 4 vCPUs (AMD EPYC).", "Our DFT code, r²SCAN single point with band energies, 3 runs (9 atoms, 48 k-points): from 9 s (bands at 10 k-points) to 23 s (bands at 120 k-points) on 4 vCPUs (AMD EPYC), summing to 44 s.", "Our DFT code, r²SCAN DFPT Γ-point phonons, permittivity and Born charges with their ground state (9 atoms, 108 k-points, further k-points of its own for the field's response): 54 s on 16 vCPUs (Intel Xeon).", "pydefect, finite-size charge corrections, 3 runs: 3 to 4 s each on 4 vCPUs (Intel Xeon), summing to 10 s."]}}